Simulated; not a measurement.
{"material": "Ag(001) on Si₃N₄(10−10) (α-silicon nitride structure)", "family": "metal films on covalent crystals", "design": {"metal": "Ag(001)", "substrate": "alpha-Si3N4(10-10)"}, "interface": "Ag(001) on Si₃N₄(10−10) (α-silicon nitride structure)", "metal_structure": "fcc", "model": "A clean film on a clean face, at 0 K. It is strained to a common cell with at least six of its atoms to a layer, and never to a smaller one or a multiple of that, even where the two lattices match, so it usually meets the face at many different sites. The work of adhesion is the work to part them, or twice the metal's surface energy if that is less. The contact angle follows from it by the Young–Dupré equation.", "method": "r²SCAN+rVV10 with PAW, in the DFT code. The learned potential PET-MAD searched for the face's reconstruction and the film's placing, and DFT relaxed the lowest that it found, with the ceramic's lower half held and the film's outer layers rigid. There is no dipole correction. The search had left different reconstructions on the slab's top and its underside, and the film was laid on each. The first is the top's, and the second is the underside's, copied to the top. The work is counted from the more stable interface, which is the first, to the lower of the two bare slabs and of the two free films. The structures, the distances and the work before the sides relax are that interface's. The ceramic's surface energy is that of a slab with the lower of those two reconstructions on both sides, by r²SCAN+rVV10, with its own PAW datasets and a smooth cutoff centred on 510 eV. Each material's crystal, the ceramic's surface energy and the metal's were calculated once beforehand, and aren't among this design's timed runs. The crystals are from the DFT code, and a surface energy whose method isn't given above is from the DFT code.", "check_against_measurements": {"summary": "This method failed its check. The work of adhesion was compared with published wetting, mostly read at second hand. Nearly all is of liquid drops, whose works were divided by 0.78, the median ratio of the liquids' measured tensions to the calculated surface energies. On 27 pairs, changes were 0.65 J/m² off, where 0.45 was allowed and predicting none gives 0.61, and the values were 0.7 J/m² too high on average, perhaps because the measured faces were oxidised. Changes of metal on one crystal were 0.44 off, against 0.70, and changes of crystal 0.92, against 0.36. The angle was not scored, and the height and the barrier are unchecked. Only six of the listed crystals were compared, and no film of Sb, Bi or a compound.", "properties": {}}, "caution": "Some of these results are doubtful; see the notes after them.", "work_of_adhesion_J_per_m2": 1.09, "work_to_part_J_per_m2": 1.09, "work_to_part_before_sides_relax_J_per_m2": 2.04, "work_to_part_by_PET_MAD_J_per_m2": null, "given_back_as_sides_relax_J_per_m2": null, "contact_angle_degrees": 99, "metal_surface_energy_J_per_m2": 1.29, "ceramic_surface_energy_mean_of_both_faces_J_per_m2": 2.9, "first_layer_above_highest_ceramic_atom_angstrom": 1.9, "first_layer_to_nearest_ceramic_atom": {"Ag–Si": {"least_angstrom": 2.47, "mean_angstrom": 2.93, "film_atoms": 16, "film_atoms_near_the_least": 8, "near_means_within_angstrom": 0.35}, "Ag–N": {"least_angstrom": 2.3, "mean_angstrom": 2.8, "film_atoms": 16, "film_atoms_near_the_least": 5, "near_means_within_angstrom": 0.35}}, "in_the_top_angstrom_of_a_cell_of_the_bare_face": "5 N and 3 Si, for the reconstruction under the film", "area_angstrom2": 130.4, "film_principal_strains": [0.0075, -0.0259], "angle_as_laid_between_film_shortest_in_plane_bond_and_face_shortest_repeat_degrees": 0.0, "k_mesh": [5, 1, 1], "electron_barrier_with_HSE06_edges_eV": 3.79, "ceramic_HSE06_gap_on_its_mesh_eV": 6.14, "barrier_range_over_the_middle_atoms_eV": 1.12, "barrier_definition": "The bulk's HSE06 conduction edge, lined up on the electrostatic potential at the slab's middle atoms, less the slab's r²SCAN+rVV10 Fermi level. The range is the span of those atoms' line-ups. That span is between single sites of a thin, relaxed slab, and isn't the mean's error. In 173 test designs the innermost atoms alone moved the mean by at most about 0.25 eV.", "crystals": ["Si₃N₄ is indexed in P31c, with a = 7.742 Å, c = 5.614 Å, as DFT relaxed it. It started from the Materials Project's entry mp-2245, which PET-MAD relaxed first."], "structure_relaxed_by_PET_MAD": {"cell_angstrom": [[0.0, 5.614, 0.0], [-23.226, 0.0, 0.0], [0.0, 0.0, 31.351]], "elements": ["Si", "Si", "Si", "Si", "Si", "Si", "N", "N", "N", "N", "N", "N", "N", "N", "N", "N", "N", "N", "N", "N", "N", "Si", "Si", "Si", "Si", "Si", "Si", "Si", "Si", "Si", "Si", "Si", "Si", "N", "N", "N", "N", "N", "N", "N", "N", "N", "N", "N", "N", "N", "N", "N", "N", "N", "N", "Si", "Si", "Si", "Si", "Si", "Si", "Si", "Si", "Si", "Si", "Si", "Si", "N", "N", "N", "N", "N", "N", "N", "N", "N", "N", "N", "N", "N", "N", "N", "Si", "Si", "Si", "Si", "Si", "Si", "Si", "Si", "Si", "Si", "Si", "Si", "N", "N", "N", "N", "N", "N", "N", "N", "N", "N", "N", "N", "N", "N", "N", "Si", "Si", "Si", "Si", "Si", "Si", "Si", "Si", "Si", "Si", "Si", "Si", "N", "N", "N", "N", "N", "N", "N", "N", "N", "N", "N", "N", "N", "N", "N", "N", "N", "N", "Si", "Si", "Si", "Si", "Si", "Si", "Si", "Si", "Si", "Si", "Si", "Si", "N", "N", "N", "N", "N", "N", "N", "N", "N", "N", "N", "N", "N", "N", "N", "Si", "Si", "Si", "Si", "Si", "Si", "Ag", "Ag", "Ag", "Ag", "Ag", "Ag", "Ag", "Ag", "Ag", "Ag", "Ag", "Ag", "Ag", "Ag", "Ag", "Ag", "Ag", "Ag", "Ag", "Ag", "Ag", "Ag", "Ag", "Ag", "Ag", "Ag", "Ag", "Ag", "Ag", "Ag", "Ag", "Ag", "Ag", "Ag", "Ag", "Ag", "Ag", "Ag", "Ag", "Ag", "Ag", "Ag", "Ag", "Ag", "Ag", "Ag", "Ag", "Ag", "Ag", "Ag", "Ag", "Ag", "Ag", "Ag", "Ag", "Ag", "Ag", "Ag", "Ag", "Ag", "Ag", "Ag", "Ag", "Ag"], "positions_angstrom": [[-2.397, 2.64, 6.534], [-10.139, 2.64, 6.534], [-17.881, 2.64, 6.534], [-4.316, 4.49, 6.71], [-12.058, 4.49, 6.71], [-19.801, 4.49, 6.71], [-6.486, 2.674, 5.5], [-14.228, 2.674, 5.5], [-21.97, 2.674, 5.5], [-5.366, 0.078, 5.989], [-13.108, 0.078, 5.989], [-20.85, 0.078, 5.989], [-3.924, 2.968, 5.928], [-11.666, 2.968, 5.928], [-19.408, 2.968, 5.928], [-1.309, 1.409, 6.053], [-9.051, 1.409, 6.053], [-16.793, 1.409, 6.053], [-1.311, 3.94, 6.152], [-9.053, 3.94, 6.152], [-16.796, 3.94, 6.152], [-0.106, 2.694, 6.346], [-7.848, 2.694, 6.346], [-15.59, 2.694, 6.346], [-1.415, 5.501, 6.854], [-9.157, 5.501, 6.854], [-16.899, 5.501, 6.854], [-6.213, 0.022, 7.577], [-13.955, 0.022, 7.577], [-21.697, 0.022, 7.577], [-5.227, 1.82, 6.013], [-12.969, 1.82, 6.013], [-20.711, 1.82, 6.013], [-3.04, 5.444, 7.486], [-10.782, 5.444, 7.486], [-18.524, 5.444, 7.486], [-5.354, 4.26, 8.086], [-13.096, 4.26, 8.086], [-20.838, 4.26, 8.086], [-0.1, 5.583, 8.052], [-7.843, 5.583, 8.052], [-15.585, 5.583, 8.052], [-23.136, 2.735, 8.14], [-7.652, 2.735, 8.14], [-15.394, 2.735, 8.14], [-5.274, 1.491, 8.033], [-13.016, 1.491, 8.033], [-20.758, 1.491, 8.033], [-2.644, 2.432, 8.268], [-10.386, 2.432, 8.268], [-18.128, 2.432, 8.268], [-3.626, 1.061, 8.594], [-11.368, 1.061, 8.594], [-19.11, 1.061, 8.594], [-6.079, 2.876, 8.725], [-13.822, 2.876, 8.725], [-21.564, 2.876, 8.725], [-1.23, 2.677, 9.21], [-8.972, 2.677, 9.21], [-16.715, 2.677, 9.21], [-0.337, 5.523, 9.775], [-8.079, 5.523, 9.775], [-15.822, 5.523, 9.775], [-1.194, 1.302, 10.279], [-8.936, 1.302, 10.279], [-16.678, 1.302, 10.279], [-1.208, 4.09, 10.213], [-8.95, 4.09, 10.213], [-16.693, 4.09, 10.213], [-3.872, 0.802, 10.279], [-11.614, 0.802, 10.279], [-19.356, 0.802, 10.279], [-6.017, 2.644, 10.432], [-13.76, 2.644, 10.432], [-21.502, 2.644, 10.432], [-6.566, 5.425, 10.652], [-14.308, 5.425, 10.652], [-22.05, 5.425, 10.652], [-5.442, 1.1, 10.974], [-13.184, 1.1, 10.974], [-20.926, 1.1, 10.974], [-2.522, 1.1, 11.358], [-10.264, 1.1, 11.358], [-18.006, 1.1, 11.358], [-6.393, 3.907, 11.523], [-14.135, 3.907, 11.523], [-21.878, 3.907, 11.523], [-1.585, 3.877, 11.89], [-9.35, 3.895, 11.892], [-17.076, 3.881, 11.896], [-2.751, 2.616, 12.187], [-10.477, 2.62, 12.2], [-18.22, 2.612, 12.205], [-2.232, 5.4, 12.442], [-9.976, 5.41, 12.446], [-17.709, 5.408, 12.442], [-23.237, 3.566, 12.54], [-7.748, 3.659, 12.574], [-15.495, 3.575, 12.537], [-5.103, 1.287, 12.688], [-12.812, 1.315, 12.658], [-20.553, 1.305, 12.66], [-5.145, 4.111, 12.734], [-12.86, 4.124, 12.686], [-20.602, 4.107, 12.688], [-4.198, 2.723, 13.135], [-11.95, 2.744, 13.153], [-19.681, 2.73, 13.16], [-5.105, 5.524, 13.717], [-12.936, 5.546, 13.666], [-20.647, 5.531, 13.663], [-2.207, 5.521, 14.16], [-10.036, 5.556, 14.16], [-17.744, 5.549, 14.162], [-7.575, 3.913, 14.26], [-15.304, 3.912, 14.221], [-23.005, 3.891, 14.224], [-6.637, 5.427, 14.715], [-14.493, 5.452, 14.391], [-22.205, 5.43, 14.398], [-1.423, 4.104, 14.738], [-9.2, 4.161, 14.77], [-16.94, 4.133, 14.732], [-3.792, 5.507, 14.826], [-11.619, 5.574, 14.784], [-19.342, 5.553, 14.784], [-3.905, 2.713, 14.839], [-11.689, 2.787, 14.887], [-19.409, 2.763, 14.894], [-1.403, 1.329, 14.659], [-9.228, 1.399, 14.604], [-16.938, 1.349, 14.688], [-6.772, 2.647, 15.15], [-14.525, 2.648, 15.122], [-22.222, 2.633, 15.127], [-7.688, 1.197, 15.22], [-15.317, 1.108, 15.211], [-23.008, 1.099, 15.2], [-2.231, 2.71, 15.383], [-10.043, 2.769, 15.44], [-17.738, 2.754, 15.421], [-5.214, 2.659, 15.984], [-13.048, 2.782, 16.038], [-20.742, 2.755, 16.058], [-3.95, 5.461, 16.57], [-11.861, 5.566, 16.503], [-19.568, 5.526, 16.502], [-5.158, 1.123, 16.84], [-12.946, 1.266, 16.903], [-20.633, 1.241, 16.949], [-5.205, 4.175, 16.886], [-13.053, 4.316, 16.89], [-20.764, 4.292, 16.918], [-0.005, 0.511, 16.827], [-7.851, 0.488, 16.829], [-15.546, 0.481, 16.828], [-2.123, 2.478, 17.034], [-9.781, 2.528, 17.074], [-17.526, 2.551, 17.076], [-2.638, 5.344, 17.563], [-10.52, 5.421, 17.498], [-18.236, 5.406, 17.517], [-1.533, 0.978, 17.419], [-9.345, 0.999, 17.596], [-17.078, 0.987, 17.427], [-6.329, 5.459, 16.68], [-14.074, 5.649, 17.543], [-21.784, 5.623, 17.586], [-34.005, 3.664, 18.981], [-31.23, 3.897, 19.615], [-28.378, 4.02, 19.584], [-25.498, 3.647, 19.096], [-22.607, 4.042, 19.63], [-19.751, 4.012, 19.475], [-16.976, 3.855, 18.924], [-37.18, 4.051, 19.603], [-34.218, 6.563, 19.668], [-31.27, 6.716, 19.752], [-28.398, 6.843, 19.572], [-25.489, 6.562, 19.799], [-22.604, 6.81, 19.714], [-19.6, 6.828, 19.479], [-16.668, 6.78, 19.858], [-37.079, 6.832, 19.744], [-35.62, 5.353, 21.742], [-32.746, 5.265, 21.704], [-29.795, 5.35, 21.708], [-26.952, 5.301, 21.725], [-24.019, 5.324, 21.78], [-21.06, 5.401, 21.704], [-18.225, 5.335, 21.641], [-15.316, 5.348, 21.774], [-35.559, 2.612, 21.589], [-32.768, 2.511, 21.655], [-29.79, 2.557, 21.713], [-26.909, 2.55, 21.633], [-24.058, 2.578, 21.643], [-21.089, 2.6, 21.659], [-18.246, 2.594, 21.638], [-15.278, 2.625, 21.736], [-34.171, 3.953, 23.813], [-31.267, 3.953, 23.813], [-28.364, 3.953, 23.813], [-25.461, 3.953, 23.813], [-22.557, 3.953, 23.813], [-19.654, 3.953, 23.813], [-16.751, 3.953, 23.813], [-37.074, 3.953, 23.813], [-34.171, 6.76, 23.813], [-31.267, 6.76, 23.813], [-28.364, 6.76, 23.813], [-25.461, 6.76, 23.813], [-22.557, 6.76, 23.813], [-19.654, 6.76, 23.813], [-16.751, 6.76, 23.813], [-37.074, 6.76, 23.813], [-35.622, 5.356, 25.851], [-32.719, 5.356, 25.851], [-29.816, 5.356, 25.851], [-26.912, 5.356, 25.851], [-24.009, 5.356, 25.851], [-21.106, 5.356, 25.851], [-18.202, 5.356, 25.851], [-15.299, 5.356, 25.851], [-35.622, 2.549, 25.851], [-32.719, 2.549, 25.851], [-29.816, 2.549, 25.851], [-26.912, 2.549, 25.851], [-24.009, 2.549, 25.851], [-21.106, 2.549, 25.851], [-18.202, 2.549, 25.851], [-15.299, 2.549, 25.851]]}, "structure_relaxed_by_DFT": {"cell_angstrom": [[0.0, 5.614, 0.0], [-23.226, 0.0, 0.0], [0.0, 0.0, 31.351]], "elements": ["Si", "Si", "Si", "Si", "Si", "Si", "N", "N", "N", "N", "N", "N", "N", "N", "N", "N", "N", "N", "N", "N", "N", "Si", "Si", "Si", "Si", "Si", "Si", "Si", "Si", "Si", "Si", "Si", "Si", "N", "N", "N", "N", "N", "N", "N", "N", "N", "N", "N", "N", "N", "N", "N", "N", "N", "N", "Si", "Si", "Si", "Si", "Si", "Si", "Si", "Si", "Si", "Si", "Si", "Si", "N", "N", "N", "N", "N", "N", "N", "N", "N", "N", "N", "N", "N", "N", "N", "Si", "Si", "Si", "Si", "Si", "Si", "Si", "Si", "Si", "Si", "Si", "Si", "N", "N", "N", "N", "N", "N", "N", "N", "N", "N", "N", "N", "N", "N", "N", "Si", "Si", "Si", "Si", "Si", "Si", "Si", "Si", "Si", "Si", "Si", "Si", "N", "N", "N", "N", "N", "N", "N", "N", "N", "N", "N", "N", "N", "N", "N", "N", "N", "N", "Si", "Si", "Si", "Si", "Si", "Si", "Si", "Si", "Si", "Si", "Si", "Si", "N", "N", "N", "N", "N", "N", "N", "N", "N", "N", "N", "N", "N", "N", "N", "Si", "Si", "Si", "Si", "Si", "Si", "Ag", "Ag", "Ag", "Ag", "Ag", "Ag", "Ag", "Ag", "Ag", "Ag", "Ag", "Ag", "Ag", "Ag", "Ag", "Ag", "Ag", "Ag", "Ag", "Ag", "Ag", "Ag", "Ag", "Ag", "Ag", "Ag", "Ag", "Ag", "Ag", "Ag", "Ag", "Ag", "Ag", "Ag", "Ag", "Ag", "Ag", "Ag", "Ag", "Ag", "Ag", "Ag", "Ag", "Ag", "Ag", "Ag", "Ag", "Ag", "Ag", "Ag", "Ag", "Ag", "Ag", "Ag", "Ag", "Ag", "Ag", "Ag", "Ag", "Ag", "Ag", "Ag", "Ag", "Ag"], "positions_angstrom": [[-2.397, 2.64, 6.534], [-10.139, 2.64, 6.534], [-17.881, 2.64, 6.534], [-4.316, 4.49, 6.71], [-12.058, 4.49, 6.71], [-19.801, 4.49, 6.71], [-6.486, 2.674, 5.5], [-14.228, 2.674, 5.5], [-21.97, 2.674, 5.5], [-5.366, 0.078, 5.989], [-13.108, 0.078, 5.989], [-20.85, 0.078, 5.989], [-3.924, 2.968, 5.928], [-11.666, 2.968, 5.928], [-19.408, 2.968, 5.928], [-1.309, 1.409, 6.053], [-9.051, 1.409, 6.053], [-16.793, 1.409, 6.053], [-1.311, 3.94, 6.152], [-9.053, 3.94, 6.152], [-16.796, 3.94, 6.152], [-0.106, 2.694, 6.346], [-7.848, 2.694, 6.346], [-15.59, 2.694, 6.346], [-1.415, 5.501, 6.854], [-9.157, 5.501, 6.854], [-16.899, 5.501, 6.854], [-6.213, 0.022, 7.577], [-13.955, 0.022, 7.577], [-21.697, 0.022, 7.577], [-5.227, 1.82, 6.013], [-12.969, 1.82, 6.013], [-20.711, 1.82, 6.013], [-3.04, 5.444, 7.486], [-10.782, 5.444, 7.486], [-18.524, 5.444, 7.486], [-5.354, 4.26, 8.086], [-13.096, 4.26, 8.086], [-20.838, 4.26, 8.086], [-0.1, 5.583, 8.052], [-7.843, 5.583, 8.052], [-15.585, 5.583, 8.052], [-23.136, 2.735, 8.14], [-7.652, 2.735, 8.14], [-15.394, 2.735, 8.14], [-5.274, 1.491, 8.033], [-13.016, 1.491, 8.033], [-20.758, 1.491, 8.033], [-2.644, 2.432, 8.268], [-10.386, 2.432, 8.268], [-18.128, 2.432, 8.268], [-3.626, 1.061, 8.594], [-11.368, 1.061, 8.594], [-19.11, 1.061, 8.594], [-6.079, 2.876, 8.725], [-13.822, 2.876, 8.725], [-21.564, 2.876, 8.725], [-1.23, 2.677, 9.21], [-8.972, 2.677, 9.21], [-16.715, 2.677, 9.21], [-0.337, 5.523, 9.775], [-8.079, 5.523, 9.775], [-15.822, 5.523, 9.775], [-1.194, 1.302, 10.279], [-8.936, 1.302, 10.279], [-16.678, 1.302, 10.279], [-1.208, 4.09, 10.213], [-8.95, 4.09, 10.213], [-16.693, 4.09, 10.213], [-3.872, 0.802, 10.279], [-11.614, 0.802, 10.279], [-19.356, 0.802, 10.279], [-6.017, 2.644, 10.432], [-13.76, 2.644, 10.432], [-21.502, 2.644, 10.432], [-6.566, 5.425, 10.652], [-14.308, 5.425, 10.652], [-22.05, 5.425, 10.652], [-5.442, 1.1, 10.974], [-13.184, 1.1, 10.974], [-20.926, 1.1, 10.974], [-2.522, 1.1, 11.358], [-10.264, 1.1, 11.358], [-18.006, 1.1, 11.358], [-6.393, 3.907, 11.523], [-14.135, 3.907, 11.523], [-21.878, 3.907, 11.523], [-1.588, 3.879, 11.893], [-9.35, 3.894, 11.894], [-17.077, 3.882, 11.898], [-2.753, 2.615, 12.183], [-10.474, 2.618, 12.197], [-18.22, 2.612, 12.203], [-2.241, 5.399, 12.441], [-9.978, 5.409, 12.441], [-17.712, 5.408, 12.442], [-23.238, 3.577, 12.537], [-7.747, 3.67, 12.571], [-15.494, 3.584, 12.537], [-5.106, 1.286, 12.683], [-12.81, 1.312, 12.654], [-20.556, 1.302, 12.657], [-5.14, 4.111, 12.722], [-12.856, 4.122, 12.68], [-20.602, 4.104, 12.683], [-4.2, 2.722, 13.135], [-11.949, 2.742, 13.15], [-19.682, 2.727, 13.156], [-5.104, 5.521, 13.71], [-12.932, 5.542, 13.663], [-20.648, 5.527, 13.66], [-2.207, 5.525, 14.163], [-10.027, 5.555, 14.157], [-17.74, 5.549, 14.164], [-7.572, 3.912, 14.26], [-15.301, 3.913, 14.222], [-23.006, 3.892, 14.224], [-6.635, 5.425, 14.696], [-14.487, 5.451, 14.391], [-22.203, 5.429, 14.396], [-1.425, 4.104, 14.733], [-9.196, 4.158, 14.759], [-16.936, 4.134, 14.734], [-3.797, 5.51, 14.817], [-11.61, 5.574, 14.771], [-19.341, 5.552, 14.776], [-3.905, 2.718, 14.839], [-11.683, 2.786, 14.879], [-19.409, 2.76, 14.888], [-1.403, 1.338, 14.642], [-9.221, 1.403, 14.583], [-16.932, 1.351, 14.687], [-6.766, 2.647, 15.141], [-14.519, 2.648, 15.12], [-22.223, 2.631, 15.124], [-7.689, 1.196, 15.206], [-15.309, 1.11, 15.208], [-23.016, 1.099, 15.19], [-2.226, 2.71, 15.383], [-10.035, 2.767, 15.433], [-17.736, 2.754, 15.412], [-5.213, 2.666, 15.985], [-13.038, 2.78, 16.033], [-20.74, 2.748, 16.054], [-3.946, 5.475, 16.564], [-11.849, 5.566, 16.489], [-19.572, 5.52, 16.491], [-5.157, 1.128, 16.839], [-12.94, 1.257, 16.882], [-20.64, 1.228, 16.937], [-5.209, 4.187, 16.885], [-13.046, 4.318, 16.87], [-20.766, 4.286, 16.912], [-0.008, 0.513, 16.809], [-7.853, 0.486, 16.806], [-15.534, 0.496, 16.83], [-2.124, 2.47, 17.036], [-9.778, 2.517, 17.066], [-17.528, 2.538, 17.07], [-2.631, 5.352, 17.546], [-10.518, 5.434, 17.501], [-18.232, 5.397, 17.498], [-1.511, 0.986, 17.469], [-9.326, 1.001, 17.63], [-17.076, 0.976, 17.418], [-6.332, 5.468, 16.68], [-14.065, 5.643, 17.55], [-21.8, 5.614, 17.586], [-34.0, 3.668, 18.976], [-31.252, 3.948, 19.611], [-28.397, 3.976, 19.566], [-25.504, 3.65, 19.079], [-22.6, 4.05, 19.611], [-19.736, 3.988, 19.49], [-16.975, 3.79, 18.917], [-37.221, 4.044, 19.607], [-34.229, 6.572, 19.663], [-31.295, 6.76, 19.763], [-28.404, 6.798, 19.568], [-25.5, 6.578, 19.815], [-22.63, 6.812, 19.691], [-19.64, 6.819, 19.502], [-16.705, 6.733, 19.852], [-37.113, 6.82, 19.739], [-35.636, 5.344, 21.702], [-32.76, 5.291, 21.684], [-29.817, 5.351, 21.666], [-26.977, 5.3, 21.688], [-24.034, 5.324, 21.749], [-21.081, 5.39, 21.666], [-18.247, 5.326, 21.639], [-15.342, 5.335, 21.745], [-35.602, 2.603, 21.566], [-32.811, 2.546, 21.625], [-29.812, 2.565, 21.678], [-26.927, 2.55, 21.614], [-24.056, 2.585, 21.613], [-21.107, 2.59, 21.63], [-18.254, 2.583, 21.618], [-15.312, 2.606, 21.7], [-34.192, 3.953, 23.738], [-31.289, 3.953, 23.738], [-28.386, 3.953, 23.738], [-25.482, 3.953, 23.738], [-22.579, 3.953, 23.738], [-19.676, 3.953, 23.738], [-16.773, 3.953, 23.738], [-37.096, 3.953, 23.738], [-34.192, 6.76, 23.738], [-31.289, 6.76, 23.738], [-28.386, 6.76, 23.738], [-25.482, 6.76, 23.738], [-22.579, 6.76, 23.738], [-19.676, 6.76, 23.738], [-16.773, 6.76, 23.738], [-37.096, 6.76, 23.738], [-35.644, 5.357, 25.775], [-32.741, 5.357, 25.775], [-29.838, 5.357, 25.775], [-26.934, 5.357, 25.775], [-24.031, 5.357, 25.775], [-21.128, 5.357, 25.775], [-18.224, 5.357, 25.775], [-15.321, 5.357, 25.775], [-35.644, 2.55, 25.775], [-32.741, 2.55, 25.775], [-29.838, 2.55, 25.775], [-26.934, 2.55, 25.775], [-24.031, 2.55, 25.775], [-21.128, 2.55, 25.775], [-18.224, 2.55, 25.775], [-15.321, 2.55, 25.775]]}, "notes_on_the_results": {"warnings": ["The interface on the other reconstruction lies within 0.1 J/m² of this one, which is too near to tell which would form. It has a height of 1.93 Å. It has a barrier of 3.62 eV.", "The film lies on a reconstruction that, when bare, is 0.28 J/m² above the other. The work to part assumes that the face has time to rebuild as it's bared, and would be 1.37 J/m² if it hadn't.", "The face's reconstructions come from short searches, so the film or the bare face may prefer yet another."], "why_null": "work_to_part_by_PET_MAD_J_per_m2 and given_back_as_sides_relax_J_per_m2 weren't calculated for the slabs that give the work to part."}, "run_times": ["search of a film's placings with PET-MAD (232 atoms): 297 s on 16 vCPUs (AMD EPYC).", "r²SCAN+rVV10 relaxation of a slab, 5 runs (64 to 232 atoms): 75 to 1,618 s each on 16 vCPUs (Intel Xeon).", "r²SCAN+rVV10 single point of a bare slab, 2 runs (168 atoms): 47 to 107 s each on 16 vCPUs (AMD EPYC, Intel Xeon).", "r²SCAN+rVV10 single point of a bare film in the DFT code, 2 runs (64 atoms): 113 to 152 s each on 16 vCPUs (Intel Xeon).", "r²SCAN+rVV10 single point of a joined cell, 2 runs (232 atoms): 80 to 278 s each on 32 vCPUs (Intel Xeon).", "r²SCAN+rVV10 single point of a crystal (28 atoms): 23 s on 16 vCPUs (Intel Xeon).", "HSE06 single point of a crystal (28 atoms): 81 s on 16 vCPUs (Intel Xeon).", "search of a film's placings with PET-MAD (232 atoms): 205 s on 16 vCPUs (AMD EPYC).", "r²SCAN+rVV10 relaxation of a joined cell (232 atoms): 2,213 s on 32 vCPUs (Intel Xeon).", "r²SCAN+rVV10 relaxation of a bare slab, 2 runs (168 atoms): 186 to 897 s each on 16 vCPUs (Intel Xeon).", "r²SCAN+rVV10 relaxation of a bare film in the DFT code, 2 runs (64 atoms): 120 to 714 s each on 16 vCPUs (AMD EPYC, Intel Xeon)."]}